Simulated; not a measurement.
{"formula": "Ra3Am2MoO9", "space_group": "P-3m1", "property": "magnetic ordering temperature, exchange couplings and magnons", "method": {"name": "r²SCAN linear response, with a classical Monte Carlo", "program": "The DFT code and UppASD 6.0.2", "known_error": "Our tests had too few crystals with such spins to give its error, but a weak ferromagnet's temperature can be over ten times too high."}, "notes": ["These values belong to the calculated collinear order, which may well not be the real one, and another order would have others.", "The spins are turned slightly, with all the electrons free to relax, and the energy is mapped on E = −Σ J e·e over pairs of unit vectors, so a positive J favours parallel spins.", "The response is on a k-mesh of 448 points, with 162 empty bands and a smearing of 0.1 eV.", "The Curie–Weiss temperature is much rougher than an ordering temperature, and can have the wrong sign where couplings compete.", "The remaining notes are on the crystal's structure and ground state.", "Nearly all the compounds of Am and Ra from which the hull is built are copies of like elements' compounds, so a missing competing phase is likelier than usual.", "A partly filled 5f shell has several states in r²SCAN, and a calculation can end in one that is up to 0.1 eV per atom above the lowest, with another gap and another ranking of the magnetic orders. In our tests against measurement, r²SCAN bound trivalent americium too weakly, by about 0.8 eV for each Am atom, and tetravalent by 0.4. So it can make americium divalent where it really isn't.", "The ground state's moments on americium are the spins alone, without the orbital moments that spin–orbit coupling brings. In trivalent americium, the usual kind, the orbital moment cancels the spin, so americium may really have no moment.", "r²SCAN puts the filled 5f levels of americium too high and the empty ones too low, which can close a gap, and then makes its magnetic order unreliable.", "Without a U, r²SCAN can turn an insulating oxide or halide with moments into a metal.", "r²SCAN can give a metal moments that are too large, or that the real one lacks, and can choose the wrong order."], "caution": "Some of these results are doubtful; see the notes after them.", "values": {"curie_temperature_K": null}, "structure": {"cell": {"a": 6.133, "c": 7.604}, "sites": [["Ra", "1a", 0, 0, 0], ["Ra", "2d", "1/3", "2/3", 0.3326], ["Am", "2d", "1/3", "2/3", 0.8256], ["Mo", "1b", 0, 0, 0.5], ["O", "3e", 0.5, 0, 0], ["O", "6i", 0.1514, 0.8486, 0.6465]], "relaxed_in": "r²SCAN", "starting_structure": "a guess, made by putting other elements into another crystal's structure, with its cell estimated from like compounds, by learned potentials and a fit to DFT's volumes"}, "ground_state": {"method": "r²SCAN", "program": "dft", "energy_above_hull_meV_per_atom": 14, "magnetic_order": "ferromagnetic"}, "notes_on_the_results": {"notes": ["Because of the f moments of Am, none of the figures below is given as a value.", "An oxide or a halide without a gap is often a false metal, whose couplings can be far from the real crystal's.", "In this calculation it is a metal. Its spins are Am 5.77 and Mo 0.45 μB, with what they induce around them. Spin–orbit coupling is left out, and the functional describes the f moments of Am badly, so what follows may be far from the truth.", "The chief couplings in meV, each with the first atom's number of such neighbours: Am–Mo +18.3 (3 at 4.32 Å), +0.8 (3 at 6.23 Å); Am–Am +41.5 (3 at 4.42 Å), −3.9 (3 at 6.09 Å), −2.1 (6 at 6.13 Å); Mo–Mo +2.4 (6 at 6.13 Å).", "All of one atom's couplings add up to: Am +156, Mo +125 meV. The model fades them out between 7 and 14 Å, and each sum is of the faded ones, though the chief couplings are given whole.", "In the model this order is stable against every small turn, so no spiral, canting or other order lies lower.", "In a classical Monte Carlo (UppASD) it orders at 368 K, against 567 K in mean field. Pairs with the small moments of Mo carry 45% of the couplings. Such moments change their size as they turn, which the model leaves out, so the temperatures are rough. The Curie–Weiss temperature is +420 K.", "Magnons, by UppASD's linear spin-wave theory without anisotropy: their band is 589 meV wide, and the stiffness D of ħω = Dq² is 181 meV Å², the geometric mean of three principal values that run from 140 to 200. That is an exchange stiffness A of 3.5 pJ/m. The higher magnons would be broadened by the electrons' spin flips.", "The remaining notes are on the crystal's structure and ground state.", "Spin–orbit coupling takes the ground state's density of states at the Fermi level from 0.31 to 0.49 per eV per atom."]}, "run_times": {"this_property": ["r²SCAN single point (15 atoms, 72 k-points, spin-polarised, light settings): 43 s on 4 vCPUs (Intel Xeon).", "r²SCAN single point with exchange couplings (15 atoms, 448 k-points, spin-polarised): 29 min on 16 vCPUs (Intel Xeon).", "UppASD, classical Heisenberg Monte Carlo temperature scan with the model's ground state and spin waves (3 spins and 219 couplings per cell, supercells of some thousands of spins): 15 s on 16 vCPUs (Intel Xeon).", "Together these used 7.9 vCPU-hours."]}}